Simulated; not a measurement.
{"formula": "Na2Pb2MgO6", "space_group": "C2/m", "property": "orbital make-up of the electronic states", "method": {"name": "r²SCAN, with Löwdin's projections of the states", "program": "our DFT code", "known_error": "In our tests on 61 crystals, our DFT code and VASP agreed within 0.05 eV on a centre and 1 point on a share nine times in ten, but another choice of orbitals often changes a share by 10 to 60% of itself, and typically moves a centre by 0.1 eV, or by 0.3 for an early metal's d and 0.7 for a metal's p."}, "notes": ["Our DFT code projects the states on free atoms' orbitals, made orthogonal by Löwdin's method, and our own script averages over energy, so counts and shares are approximate.", "A shell's centre is the mean energy of the middle 80% of its filled states, over all its element's atoms, and its marks are the means around their 10% and 90% points. Its count includes its share of the bonds, so a formally empty shell has one too.", "What a shell has below the lowest energy that is counted, as in the 2s bands of N, O and F, is left out, so its count can be short.", "Energies are from the valence-band top, and states are counted down to −12 eV, or −17 for Pb 6s. A shell may have gaps between its marks, so its centre is a mean and needn't be a level. Weight in a distant band can pull a mark far out, and the centre too.", "The shares of the highest filled and the lowest empty state are means over any states that are degenerate with them. Those within 0.3 eV can differ, since a flatter band nearby can outweigh that state.", "These states are calculated without spin–orbit coupling, which would split Pb 6p.", "The remaining notes are on the crystal's structure and ground state.", "The gap in r²SCAN is typically 20 to 30% too narrow, by our tests."], "caution": "Some of these results are doubtful; see the notes after them.", "structure": {"cell": {"a": 5.586, "b": 9.742, "c": 5.806, "beta": 107.53}, "sites": [["Na", "4g", 0, 0.162, 0], ["Pb", "4h", 0, 0.3354, 0.5], ["Mg", "2c", 0, 0, 0.5], ["O", "4i", 0.2537, 0, 0.3045], ["O", "8j", 0.2257, 0.1697, 0.7074]], "relaxed_in": "r²SCAN", "starting_structure": "a calculated one from the Alexandria database"}, "values": {"filled_shells": {"Pb 6s": {"electrons_per_atom": 0.9, "centre_eV": -6.36, "lower_mark_eV": -6.8, "upper_mark_eV": -5.9}, "Pb 6p": {"electrons_per_atom": 0.9, "centre_eV": -2.81, "lower_mark_eV": -3.6, "upper_mark_eV": -1.5}, "O 2p": {"electrons_per_atom": 5.0, "centre_eV": -1.41, "lower_mark_eV": -3.9, "upper_mark_eV": -0.2}}, "shares_within_0.3_eV_of_the_valence_band_top_percent": {"O 2p": 96, "the rest": 3}, "shares_within_0.3_eV_of_the_conduction_band_bottom_percent": {"O 2p": 38, "Pb 6s": 20, "the rest": 41}, "shares_of_the_highest_filled_state_percent": {"O 2p": 96, "the rest": 3}, "shares_of_the_lowest_empty_state_percent": {"O 2p": 34, "Pb 6s": 19, "the rest": 47}}, "ground_state": {"method": "r²SCAN", "program": "our DFT code", "energy_above_hull_meV_per_atom": 41, "magnetic_order": "none"}, "notes_on_the_results": {"notes": ["The rest of the states lies in shells that aren't named, such as most elements' outer s, or in no orbital, as between the atoms. At the conduction-band bottom it is so large that the named shells are a poor description. Most metals' empty p shells aren't projected on, so their neighbours' counts and shares take in part of that weight."]}, "run_times": {"this_property": ["Our DFT code, r²SCAN single point with density of states (11 atoms, 180 k-points, 1,440-point k-mesh for the density of states): 28 s on 16 vCPUs (Intel Xeon)."]}}